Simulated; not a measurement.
{"formula": "Cu2CdSnTe2Se2", "space_group": "Fmm2", "property": "phonon spectrum", "method": {"name": "harmonic phonons by finite displacements in r²SCAN+rVV10", "program": "The DFT code for the forces and phonopy 4.13 for the dynamical matrices, with our own scripts for the force constants, their interpolation and the sums", "known_error": "In our tests on crystals that r²SCAN makes metals without moments, the entropy at 298 K was typically 2% from the measured one and at worst 13% too low (13 crystals), the highest optical frequency at Γ, without any longitudinal shift, typically 4% and at worst 14% (14), and the zone's boundary wasn't tested. Those tests had phonopy's usual interpolation, and not this one, which hasn't been tested against measurement. It's least sure for the softest sound waves, which it can make too stiff or too soft, and so for the displacements, above all in layers, chains or molecules."}, "notes": ["The force constants are from frozen waves at 5 distinct wavevectors, on a superlattice that is at least 12 Å across.", "The electrons are smeared by 0.15 eV, which weakens any anomaly that comes from the Fermi surface.", "The sums over the modes are given whether or not the crystal survives to each temperature, and leave out anharmonicity, thermal expansion and the electrons' part.", "The k-points can move a metal's low modes far: in our tests a denser mesh raised one by half in one metal, and made a large imaginary one real in another.", "An instability that the Fermi surface causes between the calculated wavevectors could be missed, as could a weak one to a uniform strain.", "The Debye temperature is that of a Debye spectrum with the same mean frequency, and can lie far from the usual one, which rests on the sound waves.", "Wavevectors q are in the reciprocal axes of the conventional cell.", "The values leave out spin–orbit coupling.", "The remaining notes are on the crystal's structure and ground state.", "r²SCAN+rVV10 puts Cu's and Ag's filled d levels too high, so such a compound's gap is typically 0.6 to 1.1 eV too narrow, and can close."], "caution": "Some of these results are doubtful; see the notes after them.", "structure": {"cell": {"a": 8.509, "b": 8.541, "c": 11.839}, "sites": [["Cu", "8b", 0.25, 0.25, 0], ["Cd", "4a", 0, 0, 0.2267], ["Sn", "4a", 0, 0, 0.7333], ["Te", "8c", 0, 0.2505, 0.881], ["Se", "8d", 0.242, 0, 0.5982]], "relaxed_in": "r²SCAN+rVV10", "starting_structure": "a calculated one from the Open Quantum Materials Database"}, "values": {"has_imaginary_modes": false, "highest_frequency_cm-1": 218, "optical_frequencies_at_gamma_cm-1": [42, 42, 60, 61, 67, 72, 132, 134, 135, 146, 150, 158, 161, 168, 175, 176, 177, 178, 188, 204, 212], "frequencies_at_zone_boundary_cm-1": {"q = (0, 0, 1)": [32, 38, 43, 46, 47, 50, 56, 61, 86, 101, 137, 140, 156, 158, 159, 161, 170, 171, 175, 175, 178, 194, 206, 218], "q = (0, 1, 0)": [32, 35, 37, 39, 43, 46, 64, 67, 110, 118, 119, 138, 145, 156, 162, 166, 167, 171, 173, 178, 181, 190, 205, 215], "q = (1, 0, 0)": [32, 35, 38, 39, 42, 43, 58, 66, 107, 120, 121, 129, 146, 159, 163, 164, 171, 172, 174, 179, 181, 190, 204, 217], "q = (1/2, 1/2, 1/2)": [41, 41, 50, 54, 55, 61, 67, 68, 95, 98, 122, 129, 146, 152, 154, 164, 172, 174, 175, 180, 183, 196, 207, 213]}, "dispersion_cm-1": {"(ζ, 0, 0)": {"ζ = 0": [0, 0, 0, 42, 42, 60, 61, 67, 72, 132, 134, 135, 146, 150, 158, 161, 168, 175, 176, 177, 178, 188, 204, 212], "ζ = 1/4*": [15, 19, 37, 42, 48, 58, 61, 67, 71, 129, 130, 136, 148, 149, 155, 164, 169, 175, 176, 177, 180, 188, 206, 211], "ζ = 1/2*": [27, 37, 42, 47, 53, 62, 64, 67, 70, 123, 126, 135, 148, 148, 157, 167, 169, 173, 178, 178, 182, 189, 208, 211], "ζ = 3/4*": [35, 41, 41, 44, 46, 49, 53, 69, 94, 120, 124, 132, 147, 152, 161, 168, 170, 171, 177, 179, 181, 189, 205, 215], "ζ = 1": [32, 35, 38, 39, 42, 43, 58, 66, 107, 120, 121, 129, 146, 159, 163, 164, 171, 172, 174, 179, 181, 190, 204, 217]}, "(0, ζ, 0)": {"ζ = 0": [0, 0, 0, 42, 42, 60, 61, 67, 72, 132, 134, 135, 146, 150, 158, 161, 168, 175, 176, 177, 178, 188, 204, 212], "ζ = 1/4*": [15, 20, 36, 43, 48, 58, 61, 67, 73, 127, 132, 134, 146, 154, 155, 163, 168, 173, 174, 178, 180, 190, 204, 211], "ζ = 1/2*": [27, 38, 43, 45, 53, 60, 65, 68, 75, 118, 131, 132, 147, 152, 159, 165, 167, 171, 174, 181, 182, 192, 205, 211], "ζ = 3/4*": [34, 40, 42, 43, 48, 52, 56, 70, 97, 117, 126, 135, 146, 154, 162, 166, 167, 171, 174, 180, 182, 191, 205, 213], "ζ = 1": [32, 35, 37, 39, 43, 46, 64, 67, 110, 118, 119, 138, 145, 156, 162, 166, 167, 171, 173, 178, 181, 190, 205, 215]}, "(0, 0, ζ)": {"ζ = 0": [0, 0, 0, 42, 42, 60, 61, 67, 72, 132, 134, 135, 146, 150, 158, 161, 168, 175, 176, 177, 178, 188, 204, 212], "ζ = 1/4*": [13, 14, 25, 42, 43, 58, 59, 66, 71, 132, 133, 135, 148, 151, 156, 161, 169, 175, 176, 177, 179, 188, 204, 212], "ζ = 1/2*": [23, 26, 42, 44, 48, 55, 56, 63, 67, 124, 135, 137, 152, 154, 156, 161, 170, 174, 175, 176, 180, 191, 205, 214], "ζ = 3/4*": [30, 35, 43, 45, 49, 51, 58, 63, 72, 111, 136, 139, 156, 156, 157, 161, 171, 172, 175, 175, 179, 193, 206, 217], "ζ = 1": [32, 38, 43, 46, 47, 50, 56, 61, 86, 101, 137, 140, 156, 158, 159, 161, 170, 171, 175, 175, 178, 194, 206, 218]}}, "density_of_states": {"bin_width_cm-1": 20, "percent_of_modes": [0, 6, 19, 9, 2, 5, 8, 12, 21, 9, 8]}, "mean_frequency_cm-1": 124, "mean_frequency_by_element_cm-1": {"Cu": 118, "Cd": 96, "Sn": 132, "Te": 116, "Se": 146}, "debye_temperature_of_the_mean_frequency_K": 237, "widest_gap_cm-1": 6, "branch_groups": [{"branches": 22, "range_cm-1": [0, 197], "kinetic_energy_percent": {"Cu": 27, "Te": 27, "Se": 23, "Cd": 14}}, {"branches": 2, "range_cm-1": [203, 218], "kinetic_energy_percent": {"Se": 51, "Sn": 42}}], "zero_point_energy_meV_per_atom": 23.0, "vibrational_free_energy_meV_per_atom": {"50 K": 22, "100 K": 15, "200 K": -12, "298 K": -50, "600 K": -212, "1000 K": -486}, "vibrational_entropy_J_per_K_mol_atoms": {"50 K": 7.6, "100 K": 18.0, "200 K": 32.7, "298 K": 42.1, "600 K": 59.2, "1000 K": 71.9}, "isochoric_heat_capacity_J_per_K_mol_atoms": {"50 K": 11.0, "100 K": 18.8, "200 K": 23.1, "298 K": 24.1, "600 K": 24.7, "1000 K": 24.9}, "isochoric_specific_heat_at_298_K_J_per_g_K": 0.25, "mean_on_site_force_constant_N_per_m": {"Cu": 62, "Cd": 79, "Sn": 156, "Te": 126, "Se": 115}, "rms_displacement_along_one_axis_at_298_K_Å": {"Cu": 0.144, "Cd": 0.138, "Sn": 0.109, "Te": 0.115, "Se": 0.114}, "rms_displacement_along_one_axis_at_0_K_Å": {"Cu": 0.055, "Cd": 0.047, "Sn": 0.04, "Te": 0.041, "Se": 0.045}, "rms_displacement_by_axis_at_298_K_Å": {"Cu": {"a": 0.139, "b": 0.145, "c": 0.148}, "Cd": {"a": 0.138, "b": 0.138, "c": 0.138}, "Sn": {"a": 0.113, "b": 0.11, "c": 0.104}, "Te": {"a": 0.121, "b": 0.112, "c": 0.111}, "Se": {"a": 0.112, "b": 0.118, "c": 0.113}}}, "ground_state": {"method": "r²SCAN+rVV10", "program": "dft", "energy_above_hull_meV_per_atom": 32, "magnetic_order": "none"}, "notes_on_the_results": {"notes": ["For the interpolation, each force constant is shared among its pair's periodic images, with weights that fall as the seventh power of their distance, and the shares are then adjusted to meet Born and Huang's conditions of rotational invariance and zero stress. That leaves the modes at the superlattice's own wavevectors as they were calculated.", "The zone's boundary is listed only where a wave doubles the cell. The softest mode there has 45% of its kinetic energy on Te, 29% on Cu and 11% on Cd, and moves the atoms mostly along a. Cu moves furthest.", "It's calculated as a metal, without LO–TO splitting, so if the real crystal has a gap, the top of each band of modes may be too low.", "The dispersion's lines are in the reciprocal axes of the conventional cell, and run from Γ up to the wave that doubles the primitive cell. A point with * is interpolated, which is least sure for the lowest branches, and can make a real mode imaginary, or an imaginary one real."]}, "run_times": {"this_property": ["r²SCAN+rVV10 single point, 63 runs: from 25 s (8 atoms, 8×8×8 k-mesh) to 1.7 min (16 atoms, 256 k-points) on 16 vCPUs (AMD EPYC), summing to 72 min.", "phonopy, phonon spectrum and thermal properties from given force constants (8 atoms): 2 s on 4 vCPUs (AMD EPYC).", "phonopy, phonon spectrum and thermal properties from given force constants (8 atoms): 1 s on 1 vCPU (Intel Xeon).", "phonopy, phonon density of states from given force constants (8 atoms): 1 s on 1 vCPU (Intel Xeon).", "phonopy, phonon dispersion from given force constants (8 atoms): 1 s on 1 vCPU (Intel Xeon).", "Together these used 19 vCPU-hours."]}}